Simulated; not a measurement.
{"series": "Capture at the (+2/+1) level of P_C in 4H-SiC, alone and with a neighbouring defect", "what_changes": "the neighbour", "about": "These values are gathered from the members' own records, and the series may have further members that aren't given here. A pair of members is compared in the methods that have both. The methods disagree on it if two put it in opposite orders, each by more than any stated margin, and it's otherwise too close to tell if one is within that margin. Signs are counted likewise. A percentage is null where the mean size is within the margin. Agreement between methods doesn't show that they're right.", "quantities": [{"quantity": "the level above the valence band, in eV", "methods_and_checks": ["DFT, in supercells of 120 to 224 sites, with the screened hybrid HSE06, r²SCAN with 1/ε∞ of exact exchange (DD-r²SCAN), the middle-range hybrid HISS and plain r²SCAN. Each has its own band edges and its own curves, along the line between the two charges' minima. A small v is a vacancy. HSE06's levels passed their lab check, missing 55 measured ones, mostly in Si, Ge and GaN, by 0.13 eV on average (10% of the gap), while HISS's and r²SCAN's failed it. HSE06's differences within a host missed by 0.14 eV, nearly their own mean size, its only three in oxides were about 0.4 eV too shallow, and no gate oxide or silicon nitride was checked."], "members": [{"member": "P_C–v_C", "note": "It lies on the hexagonal site of C and the quasi-cubic site of C. Its own record has further notes.", "DD-r²SCAN": 1.18, "r²SCAN": 0.67}, {"member": "P_C–C_i", "note": "It lies on the quasi-cubic site of C. Its own record has further notes. At the charge +2 the two parts aren't bonded to each other, but lie on opposite sides of one Si. At the charge +1 the two parts aren't bonded to each other, but lie on opposite sides of one Si.", "DD-r²SCAN": 0.93, "HISS": 1.03, "r²SCAN": 0.45}, {"member": "N_C–P_C", "note": "It lies on the hexagonal site of C and the hexagonal site of C. Its own record has further notes.", "DD-r²SCAN": 2.73, "HISS": 3.05, "r²SCAN": 2.14}, {"member": "P_C–N_i", "note": "It lies on the quasi-cubic site of C. Its own record has further notes. At the charge +2 the two parts aren't bonded to each other, but lie on opposite sides of one Si. At the charge +1 the two parts aren't bonded to each other, but lie on opposite sides of one Si.", "DD-r²SCAN": 0.64, "r²SCAN": 0.24}, {"member": "F_C–P_C", "note": "It lies on the quasi-cubic site of C and the quasi-cubic site of C. Its own record has further notes.", "DD-r²SCAN": 2.49, "HISS": 2.76, "r²SCAN": 1.94}, {"member": "P_C–F_i", "note": "It lies on the quasi-cubic site of C. +1 is never the stable charge. Its own record has further notes."}, {"member": "Mg_Si–P_C", "note": "It lies on the quasi-cubic site of C and the quasi-cubic site of Si. Its own record has further notes. It's outside the gap in r²SCAN.", "DD-r²SCAN": 0.22, "HISS": 0.3, "r²SCAN": -0.22}, {"member": "P_C–Si_C", "note": "It lies on the hexagonal site of C and the quasi-cubic site of C. Its own record has further notes. It's outside the gap in r²SCAN.", "HISS": 0.23, "r²SCAN": -0.18}, {"member": "P_C–P_Si", "note": "It lies on the hexagonal site of C and the quasi-cubic site of Si. +1 is never the stable charge. Its own record has further notes.", "DD-r²SCAN": 2.59, "HISS": 2.88, "r²SCAN": 2.01}, {"member": "P_C–S_C", "note": "It lies on the hexagonal site of C and the quasi-cubic site of C. Its own record has further notes.", "DD-r²SCAN": 2.59, "HISS": 2.81, "r²SCAN": 1.99}, {"member": "Cl_C–P_C", "note": "It lies on the hexagonal site of C and the quasi-cubic site of C. Its own record has further notes.", "DD-r²SCAN": 2.51, "HISS": 2.78, "r²SCAN": 1.97}, {"member": "P_C–V_Si", "note": "It lies on the quasi-cubic site of C and the quasi-cubic site of Si.", "DD-r²SCAN": 0.77, "r²SCAN": 0.53}, {"member": "As_Si–P_C", "note": "It lies on the hexagonal site of C and the quasi-cubic site of Si. +1 is never the stable charge. Its own record has further notes. The search for starts, in HSE06 or r²SCAN, met a state well under its own lowest As_Si–P_C(+1), at this charge or another, in which the host had rearranged further or another defect had formed. That state wasn't taken as a start.", "DD-r²SCAN": 2.64, "HISS": 2.95, "r²SCAN": 2.06}]}, {"quantity": "the mean of the two charges' relaxation energies, in eV", "methods_and_checks": ["DFT, in supercells of 120 to 224 sites, with the screened hybrid HSE06, r²SCAN with 1/ε∞ of exact exchange (DD-r²SCAN), the middle-range hybrid HISS and plain r²SCAN. Each has its own band edges and its own curves, along the line between the two charges' minima. A small v is a vacancy. These missed their lab check: 20 in HSE06, mostly in GaN, were too large by 0.17 eV on average (53% of their mean), as an offset and not a factor, though changes within a host were good to 28%."], "members": [{"member": "P_C–v_C", "note": "It lies on the hexagonal site of C and the quasi-cubic site of C. Its own record has further notes.", "DD-r²SCAN": 0.62, "r²SCAN": 0.55}, {"member": "P_C–C_i", "note": "It lies on the quasi-cubic site of C. Its own record has further notes. At the charge +2 the two parts aren't bonded to each other, but lie on opposite sides of one Si. At the charge +1 the two parts aren't bonded to each other, but lie on opposite sides of one Si.", "DD-r²SCAN": 0.75, "HISS": 0.85, "r²SCAN": 0.64}, {"member": "N_C–P_C", "note": "It lies on the hexagonal site of C and the hexagonal site of C. Its own record has further notes. HSE06's, DD-r²SCAN's, HISS's and r²SCAN's rest on an extended curve.", "DD-r²SCAN": 0.67, "HISS": 0.67, "r²SCAN": 0.59}, {"member": "P_C–N_i", "note": "It lies on the quasi-cubic site of C. Its own record has further notes. At the charge +2 the two parts aren't bonded to each other, but lie on opposite sides of one Si. At the charge +1 the two parts aren't bonded to each other, but lie on opposite sides of one Si.", "DD-r²SCAN": 0.5}, {"member": "F_C–P_C", "note": "It lies on the quasi-cubic site of C and the quasi-cubic site of C. Its own record has further notes. HSE06's, DD-r²SCAN's, HISS's and r²SCAN's rest on an extended curve.", "DD-r²SCAN": 0.84, "HISS": 0.9, "r²SCAN": 0.72}, {"member": "P_C–F_i", "note": "It lies on the quasi-cubic site of C. +1 is never the stable charge. Its own record has further notes."}, {"member": "Mg_Si–P_C", "note": "It lies on the quasi-cubic site of C and the quasi-cubic site of Si. Its own record has further notes.", "DD-r²SCAN": 0.4, "HISS": 0.47, "r²SCAN": 0.25}, {"member": "P_C–Si_C", "note": "It lies on the hexagonal site of C and the quasi-cubic site of C. Its own record has further notes. r²SCAN's rests on an extended curve.", "DD-r²SCAN": 0.36, "HISS": 0.42, "r²SCAN": 0.28}, {"member": "P_C–P_Si", "note": "It lies on the hexagonal site of C and the quasi-cubic site of Si. +1 is never the stable charge. Its own record has further notes. HSE06's, DD-r²SCAN's, HISS's and r²SCAN's rest on an extended curve.", "DD-r²SCAN": 0.66, "r²SCAN": 0.59}, {"member": "P_C–S_C", "note": "It lies on the hexagonal site of C and the quasi-cubic site of C. Its own record has further notes.", "DD-r²SCAN": 0.47, "r²SCAN": 0.38}, {"member": "Cl_C–P_C", "note": "It lies on the hexagonal site of C and the quasi-cubic site of C. Its own record has further notes."}, {"member": "P_C–V_Si", "note": "It lies on the quasi-cubic site of C and the quasi-cubic site of Si.", "DD-r²SCAN": 0.41, "HISS": 0.45, "r²SCAN": 0.36}, {"member": "As_Si–P_C", "note": "It lies on the hexagonal site of C and the quasi-cubic site of Si. +1 is never the stable charge. Its own record has further notes. HSE06's, DD-r²SCAN's, HISS's and r²SCAN's rest on an extended curve.", "DD-r²SCAN": 0.65, "HISS": 0.66, "r²SCAN": 0.6}]}, {"quantity": "the classical barrier to capturing an electron, in eV, where the level is in the gap and the curves give one under 2.5", "methods_and_checks": ["DFT, in supercells of 120 to 224 sites, with the screened hybrid HSE06, r²SCAN with 1/ε∞ of exact exchange (DD-r²SCAN), the middle-range hybrid HISS and plain r²SCAN. Each has its own band edges and its own curves, along the line between the two charges' minima. A small v is a vacancy. These missed their lab check: half of 16 in HSE06 were 0.12 to 2.3 eV where the measured activation energy is under 0.09, so a high one doesn't show that the real capture is slow."], "members": [{"member": "P_C–v_C", "note": "It lies on the hexagonal site of C and the quasi-cubic site of C. Its own record has further notes. HSE06's, DD-r²SCAN's, HISS's and r²SCAN's rest on an extended curve."}, {"member": "P_C–C_i", "note": "It lies on the quasi-cubic site of C. Its own record has further notes. At the charge +2 the two parts aren't bonded to each other, but lie on opposite sides of one Si. At the charge +1 the two parts aren't bonded to each other, but lie on opposite sides of one Si. HISS's and r²SCAN's rest on an extended curve."}, {"member": "N_C–P_C", "note": "It lies on the hexagonal site of C and the hexagonal site of C. Its own record has further notes. HSE06's, DD-r²SCAN's, HISS's and r²SCAN's rest on an extended curve.", "DD-r²SCAN": 0.05, "HISS": 0.02, "r²SCAN": 0.0}, {"member": "P_C–N_i", "note": "It lies on the quasi-cubic site of C. Its own record has further notes. At the charge +2 the two parts aren't bonded to each other, but lie on opposite sides of one Si. At the charge +1 the two parts aren't bonded to each other, but lie on opposite sides of one Si. HISS's and r²SCAN's rest on an extended curve."}, {"member": "F_C–P_C", "note": "It lies on the quasi-cubic site of C and the quasi-cubic site of C. Its own record has further notes. HSE06's, HISS's and r²SCAN's rest on an extended curve.", "HISS": 0.0, "r²SCAN": 0.0}, {"member": "P_C–F_i", "note": "It lies on the quasi-cubic site of C. +1 is never the stable charge. Its own record has further notes. HSE06's and r²SCAN's rest on an extended curve."}, {"member": "Mg_Si–P_C", "note": "It lies on the quasi-cubic site of C and the quasi-cubic site of Si. Its own record has further notes. HSE06's is over 2.5."}, {"member": "P_C–Si_C", "note": "It lies on the hexagonal site of C and the quasi-cubic site of C. Its own record has further notes. HSE06's is over 2.5."}, {"member": "P_C–P_Si", "note": "It lies on the hexagonal site of C and the quasi-cubic site of Si. +1 is never the stable charge. Its own record has further notes. HSE06's, DD-r²SCAN's, HISS's and r²SCAN's rest on an extended curve.", "HISS": 0.05, "r²SCAN": 0.01}, {"member": "P_C–S_C", "note": "It lies on the hexagonal site of C and the quasi-cubic site of C. Its own record has further notes. HSE06's, HISS's and r²SCAN's rest on an extended curve."}, {"member": "Cl_C–P_C", "note": "It lies on the hexagonal site of C and the quasi-cubic site of C. Its own record has further notes. HSE06's is not found, as the level stops moving. In HSE06 the carrier moves to other atoms on the way to the conduction band, and the curves follow it."}, {"member": "P_C–V_Si", "note": "It lies on the quasi-cubic site of C and the quasi-cubic site of Si. HSE06's is over 2.5. r²SCAN's rests on an extended curve."}, {"member": "As_Si–P_C", "note": "It lies on the hexagonal site of C and the quasi-cubic site of Si. +1 is never the stable charge. Its own record has further notes. HSE06's, DD-r²SCAN's, HISS's and r²SCAN's rest on an extended curve.", "DD-r²SCAN": 0.09, "HISS": 0.05, "r²SCAN": 0.0}]}, {"quantity": "the classical barrier to capturing a hole, in eV, where the level is in the gap and the curves give one under 2.5", "methods_and_checks": ["DFT, in supercells of 120 to 224 sites, with the screened hybrid HSE06, r²SCAN with 1/ε∞ of exact exchange (DD-r²SCAN), the middle-range hybrid HISS and plain r²SCAN. Each has its own band edges and its own curves, along the line between the two charges' minima. A small v is a vacancy. These missed their lab check: half of 16 in HSE06 were 0.12 to 2.3 eV where the measured activation energy is under 0.09, so a high one doesn't show that the real capture is slow."], "members": [{"member": "P_C–v_C", "note": "It lies on the hexagonal site of C and the quasi-cubic site of C. Its own record has further notes.", "r²SCAN": 0.01}, {"member": "P_C–C_i", "note": "It lies on the quasi-cubic site of C. Its own record has further notes. At the charge +2 the two parts aren't bonded to each other, but lie on opposite sides of one Si. At the charge +1 the two parts aren't bonded to each other, but lie on opposite sides of one Si.", "DD-r²SCAN": 0.05, "HISS": 0.05, "r²SCAN": 0.01}, {"member": "N_C–P_C", "note": "It lies on the hexagonal site of C and the hexagonal site of C. Its own record has further notes."}, {"member": "P_C–N_i", "note": "It lies on the quasi-cubic site of C. Its own record has further notes. At the charge +2 the two parts aren't bonded to each other, but lie on opposite sides of one Si. At the charge +1 the two parts aren't bonded to each other, but lie on opposite sides of one Si.", "DD-r²SCAN": 0.02, "HISS": 0.03, "r²SCAN": 0.02}, {"member": "F_C–P_C", "note": "It lies on the quasi-cubic site of C and the quasi-cubic site of C. Its own record has further notes."}, {"member": "P_C–F_i", "note": "It lies on the quasi-cubic site of C. +1 is never the stable charge. Its own record has further notes."}, {"member": "Mg_Si–P_C", "note": "It lies on the quasi-cubic site of C and the quasi-cubic site of Si. Its own record has further notes.", "DD-r²SCAN": 0.02, "HISS": 0.01}, {"member": "P_C–Si_C", "note": "It lies on the hexagonal site of C and the quasi-cubic site of C. Its own record has further notes.", "DD-r²SCAN": 0.01, "HISS": 0.02}, {"member": "P_C–P_Si", "note": "It lies on the hexagonal site of C and the quasi-cubic site of Si. +1 is never the stable charge. Its own record has further notes."}, {"member": "P_C–S_C", "note": "It lies on the hexagonal site of C and the quasi-cubic site of C. Its own record has further notes."}, {"member": "Cl_C–P_C", "note": "It lies on the hexagonal site of C and the quasi-cubic site of C. Its own record has further notes. HSE06's is over 2.5."}, {"member": "P_C–V_Si", "note": "It lies on the quasi-cubic site of C and the quasi-cubic site of Si.", "HISS": 0.02, "r²SCAN": 0.03}, {"member": "As_Si–P_C", "note": "It lies on the hexagonal site of C and the quasi-cubic site of Si. +1 is never the stable charge. Its own record has further notes."}]}]}